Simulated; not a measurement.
{"formula": "Zr12AgZn3", "space_group": "P4/mmm", "property": "orbital make-up of the electronic states", "method": {"name": "r²SCAN, with Löwdin's projections of the states", "program": "our DFT code", "known_error": "In our tests on 61 crystals, our DFT code and VASP agreed within 0.05 eV on a centre and 1 point on a share nine times in ten, but another choice of orbitals often changes a share by 10 to 60% of itself, and typically moves a centre by 0.1 eV, or by 0.3 for an early metal's d and 0.7 for a metal's p."}, "notes": ["Our DFT code projects the states on free atoms' orbitals, made orthogonal by Löwdin's method, and our own script averages over energy, so counts and shares are approximate.", "A shell's centre is the mean energy of the middle 80% of its filled states, over all its element's atoms, and its marks are the means around their 10% and 90% points. Its count includes its share of the bonds, so a formally empty shell has one too.", "In our tests against measurement (in arXiv:1505.05245 and arXiv:2007.11150), r²SCAN put the d states of Zn and Cd 1.6 to 3.2 eV too high.", "Energies are from the Fermi level, and states are counted down to −12 eV, or −17 for Zr 4d and Zn 3d. A shell may have gaps between its marks, so its centre is a mean and needn't be a level. Weight in a distant band can pull a mark far out, and the centre too.", "Densities of states are of both spins, and are converged to about 5%, except beside narrow peaks and in dips. Those at the Fermi level are averaged over about 0.1 eV, so beside a steep edge they take in its tail.", "The rest of the states lies in shells that aren't named, such as most elements' outer s, or in no orbital, as between the atoms. Most metals' empty p shells aren't projected on, so their neighbours' counts and shares take in part of that weight."], "structure": {"cell": {"a": 4.353, "c": 17.449}, "sites": [["Zr", "1a", 0, 0, 0], ["Zr", "1b", 0, 0, 0.5], ["Zr", "2g", 0, 0, 0.2514], ["Zr", "4i", 0, 0.5, 0.1285], ["Zr", "4i", 0, 0.5, 0.3761], ["Ag", "1c", 0.5, 0.5, 0], ["Zn", "1d", 0.5, 0.5, 0.5], ["Zn", "2h", 0.5, 0.5, 0.2516]], "relaxed_in": "r²SCAN", "starting_structure": "a calculated one from the Alexandria database"}, "values": {"filled_shells": {"Zr 4d": {"electrons_per_atom": 3.3, "centre_eV": -1.27, "lower_mark_eV": -3.4, "upper_mark_eV": -0.2}, "Ag 4d": {"electrons_per_atom": 9.7, "centre_eV": -4.98, "lower_mark_eV": -5.2, "upper_mark_eV": -4.3}, "Zn 3d": {"electrons_per_atom": 9.9, "centre_eV": -6.71, "lower_mark_eV": -6.8, "upper_mark_eV": -6.6}}, "states_at_the_fermi_level_per_eV_per_atom": 0.83, "mean_states_per_eV_per_atom_in_ranges_from_the_fermi_level": {"−1.5 to 0 eV": 1.23, "−0.3 to 0 eV": 1.29, "0 to 0.3 eV": 0.84, "0 to 1.5 eV": 0.93}, "shares_at_the_fermi_level_percent": {"Zr 4d": 81, "Ag 4d": 1, "the rest": 18}, "states_at_the_fermi_level_per_eV_per_atom_of_its_element": {"Zr 4d": 0.9, "Ag 4d": 0.088, "Zn 3d": 0.013}}, "ground_state": {"method": "r²SCAN", "program": "our DFT code", "energy_above_hull_meV_per_atom": 60, "magnetic_order": "none"}, "notes_on_the_results": {"notes": ["Within 1.5 eV of the Fermi level the density of states, per eV and atom and averaged over about 0.1 eV, is highest (1.49) at +0.95 eV. It stays above half of that from +0.58 to +1.28 eV. Within 1.5 eV of the Fermi level it is lowest (0.59) at +0.45 eV."]}, "run_times": {"this_property": ["Our DFT code, r²SCAN single point with density of states (16 atoms, 192 k-points, 900-point k-mesh for the density of states): 29 s on 16 vCPUs (AMD EPYC)."]}}